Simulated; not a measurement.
{"property": "binding of a point defect to a dislocation", "host": "GaN", "host_structure": "wurtzite", "dislocation": "perfect basal screw dislocation", "burgers_vector": "1/3⟨11-20⟩, 3.18 Å long", "line": "⟨11-20⟩", "form": "shuffle set, in the middle of a six-membered ring (rings as seen along the line)", "defect": "interstitial Ni", "series": ["Interstitials at the perfect basal screw dislocation (shuffle set) in GaN, by defect", "Interstitial Ni at the dislocations of GaN, by dislocation"], "definition": "The defect's energy in the perfect crystal less that at its best place found at the core, each over the same cell without it, so that a positive value means attraction. The defect is defined by the atoms added and removed, and may take any shape. The main value has the Fermi level at the middle of each method's own gap, and on each side the charge that HSE06 makes stable there, among those found. The cores' own bands keep their filling.", "cell": "A periodic cell of 576 atoms, 12.7 Å long along the line, has two straight dislocations of opposite sign. Each lies 16 Å from the nearest other, and the cell was strained to cancel its mean stress, except along the line. They were begun undissociated, and the cell is too small for widely split partials. One dislocation takes the defect.", "method": "Plane-wave PAW DFT in our DFT code, at 0 K, with no vibrations or spin–orbit coupling. Every run has a cutoff of 330 eV (the middle of its fade, and below the program's default for many elements) and Gaussian smearing of 0.01 eV. r²SCAN relaxed the structures, at its own lattice. The values in HSE06 and a dielectric-dependent r²SCAN hybrid (18.4% exact exchange, which is 1/ε∞ in r²SCAN) are single points on those. Each supercell's energy follows our DFT code's search for lower electronic states, magnetic ones included. The reference is a perfect supercell of 576 atoms with the same length along the line. Forces are under 0.02 eV/Å, at the k-point (¼, ¼, ¼). Charged cells have Kumagai and Oba's correction, with r²SCAN's static permittivity (a mean of 9.9), and the two cells are aligned by the potential at the atoms farthest from the cores. A charge counts only where our own test finds its carriers bound to the defect, and not spread through the cell or along a core. A carrier that only a hybrid's own relaxation would trap is missed.", "search": "At the core the learned potential PET-OMat made 96 relaxations, from unlike hollows and other places and from random leaps. At each charge of the main search another learned potential relaxed 76 starts. In 144 more in all, the interstitial had changed places with a near atom. DFT relaxed 17 structures: the lowest of those, and at other charges its own lowest. The perfect crystal was searched likewise, with 9 in DFT.", "known_errors": "This kind of calculation missed its small check against measurements. In Si, r²SCAN binds neutral O 44% and neutral B 90% more strongly than measured, and neutral Au 53% more weakly, though measurements average over sites. A weaker check of sites, mostly against images of nitride alloys, passed with 9 of 10: in eight cases in GaN, AlN and diamond (four from one experiment) r²SCAN puts the solute on the observed side of the core, as its size alone would, and in GaN it picks the dislocation that gathers more Al, but not the one that gathers more Mg. Binding energies in other hosts, and the charge levels, are unchecked. In 15 repeats, a cell with 1.8 times the atoms changed r²SCAN's binding by 0.025 eV (3%) on average, and by up to 0.08 eV (20%) for a charged dopant in GaAs. In 5, a longer line changed it by 0.016 eV (1%) on average. In 29 random cases, two searches from different seeds, one twice as wide and neither with exchanges of atoms, gave main values within 0.05 eV in 25. For a vacancy and an interstitial in SiC they differed by 0.6 and 0.7 eV (19 and 66%). In 6 cases the energy at some charge differed by over 0.1 eV, so the other charges and the levels are less sure. On 67 bindings in 14 semiconductors, r²SCAN in VASP differed by 0.024 eV (2%) on average, and at most by 0.18 eV (43%), for Cu in InP. That leaves out five in which VASP ended in another spin state, and those in which it gave no value. In 58 tests of r²SCAN, PBEsol and RPBE on small cells, these settings gave forces within 0.5% of those at 600 eV with the default cores.", "charge": {"at_the_core": 1, "in_the_perfect_crystal": 1}, "binding_energy_eV": {"r²SCAN": 2.31, "HSE06": 2.14, "dielectric-dependent r²SCAN hybrid": 2.3}, "agreement": "All find attraction. They span 0.17 eV, or 8% of their mean size.", "by_charge": {"+2": {"r²SCAN at the core": "3 N + 1 Ga at 1.84–2.28 Å, 0.0 μB", "r²SCAN in the perfect crystal": "6 N + 3 Ga at 2.08–2.35 Å, 2.0 μB", "binding_eV": {"r²SCAN": 2.06, "HSE06": 1.81}}, "+1": {"r²SCAN at the core": "3 N + 1 Ga at 1.86–2.24 Å, 1.0 μB", "r²SCAN in the perfect crystal": "3 N + 2 Ga at 1.84–2.25 Å, 1.0 μB", "binding_eV": {"r²SCAN": 2.31, "HSE06": 2.14}}, "0": {"r²SCAN at the core": "2 N at 1.80–1.81 Å, 0.0 μB", "r²SCAN in the perfect crystal": "3 N + 3 Ga at 1.87–2.33 Å, 0.0 μB", "binding_eV": {"r²SCAN": 2.48, "HSE06": 2.47}}, "−2": {"r²SCAN at the core": "not calculated", "r²SCAN in the perfect crystal": "leaves electrons in a band"}}, "charge_levels": {"about": "Transitions between the charges that count, in eV above the perfect crystal's valence edge, so with no shallow, hydrogen-like ones. HSE06 has only the charges that r²SCAN makes stable in or near its gap, at the core or in the crystal. The core's are given only within the window in which the clean core stays neutral, as judged by the clean array's bands and by opening a bond to trap two carriers, with like trials of one. Here it's narrowed by a deeper trap, which separate runs found by relaxing a guest's charged form without the guest.", "r²SCAN": {"crystal's_gap": 2.37, "in_the_perfect_crystal": {"+2/+1": 0.74, "+1/0": 1.49}, "window": [0.16, 2.15], "at_the_core": {"+2/+1": 0.5, "+1/0": 1.32}, "binding_eV_with_the_Fermi_level_at_the_window's_ends": [2.06, 2.48]}, "HSE06": {"crystal's_gap": 3.21, "in_the_perfect_crystal": {"+2/+1": 1.29, "+1/0": 2.36}, "window": [0.24, 2.98], "at_the_core": {"+2/+1": 0.95, "+1/0": 2.03}, "binding_eV_with_the_Fermi_level_at_the_window's_ends": [1.81, 2.47]}}, "by_place": {"about": "r²SCAN's binding at each unlike place that it relaxed, with the charge 0 there and in the perfect crystal.", "columns": ["x from the core's middle (Å)", "y", "the clean site's volume (% over the crystal's)", "nearest atoms", "binding (eV)"], "rows": [[-1.2, 0.0, 1.3, "2 N at 1.80–1.81 Å", 2.48], [-1.0, 0.1, 1.3, "2 N + 2 Ga at 1.80–2.24 Å", 2.35], [0.1, -0.3, 2.1, "3 N + 3 Ga at 1.86–2.31 Å", 2.28], [0.3, -0.5, 1.4, "3 N + 2 Ga at 1.88–2.33 Å", 2.26], [-0.6, -1.7, 1.5, "2 N + 2 Ga at 1.82–2.19 Å", 2.11], [0.5, -1.4, 1.0, "2 N + 1 Ga at 1.79–2.17 Å", 2.07]]}, "structures_in_r²SCAN": {"about": "Of the main states. Atoms are given in Å from the guest, with z along the line, and at the core y normal to (0001). The crystal's nearest neighbours are 1.95 Å apart. An interstitial's clean site is the six nearest atoms of the clean cell. A Löwdin charge depends on its basis, and suits only a comparison of the two places.", "clean_core": {"period_ang": 3.18, "in_6.37_ang_of_line": {"rings_of_3_4_5_or_7_atoms": {}, "atoms_without_their_four_usual_neighbours": {}}, "shortest_and_longest_bonds_ang": {"Ga–N": [1.9, 2.14]}, "least_and_greatest_bond_angle_deg": [91, 130]}, "at_the_core": {"ang_from_the_core's_middle": 0.5, "clean_site's_Voronoi_volume_percent_over_the_crystal's": 1.4, "electron's_potential_energy_at_the_clean_site_over_the_far_atoms'_eV": -0.11, "nearest_atoms": "3 N + 1 Ga at 1.86–2.24 Å", "host_atoms_that_moved_over_0.3_bonds": 1, "Lowdin_charge_e": 0.9, "moment_added_to_the_cell_muB": 1.0, "guest's_Hirshfeld_moment_muB": 0.64, "charge_correction_eV": 0.09, "atoms": ["Ni 0.00 0.00 0.00", "N -0.92 -1.17 1.11", "N 0.58 1.65 -0.74", "N 1.62 -1.12 -0.30", "Ga 0.67 -0.83 -1.97", "Ga 0.28 -0.42 2.46", "Ga -2.17 -0.24 -1.39", "Ga -1.24 2.28 -0.31", "Ga 1.56 2.17 0.85", "Ga -2.40 -0.25 1.70", "N 0.54 1.54 2.49", "N -2.23 1.61 1.39", "N -1.14 -1.14 -2.67", "N -2.20 1.63 -1.84", "Ga 3.38 -0.43 0.15", "Ga -1.08 -3.08 1.02", "Ga 1.63 -3.05 -0.23"]}, "in_the_perfect_crystal": {"nearest_atoms": "3 N + 2 Ga at 1.84–2.25 Å", "host_atoms_that_moved_over_0.3_bonds": 0, "Lowdin_charge_e": 0.88, "moment_added_to_the_cell_muB": 1.0, "guest's_Hirshfeld_moment_muB": 0.73, "charge_correction_eV": 0.09, "atoms": ["Ni 0.00 0.00 0.00", "N 0.91 0.30 1.57", "N 0.85 0.33 -1.76", "N -1.95 0.33 -0.15", "Ga -1.12 1.11 1.60", "Ga 1.95 1.11 -0.17", "Ga -1.06 1.07 -1.83", "Ga 0.88 -1.72 1.52", "Ga 0.86 -1.68 -1.74", "Ga -1.94 -1.68 -0.13", "N -0.99 -2.28 1.48", "N 1.79 -2.28 -0.12", "N -1.00 -2.28 -1.73", "N -1.00 2.99 1.49", "N 1.79 2.99 -0.12"]}}, "run_times": ["r²SCAN relaxation of the host alone in the dipole's cell, with a search for lower electronic states, in our DFT code (576 atoms): 417 s on 32 vCPUs (AMD EPYC).", "a search of a defect's sites and shapes, with the learned potential PET-OMat, 2 runs (576 atoms): 389 to 421 s each on 16 vCPUs (AMD EPYC).", "r²SCAN relaxation of the defect in the dipole's cell, with a search for lower electronic states, in our DFT code, 17 runs (577 atoms): 49 to 163 s each on one H100.", "relaxations with a learned potential, and not DFT, 14 runs (577 atoms): 10 to 41 s each on one shared H100.", "r²SCAN relaxation of the host after the guest has left, in the dipole's cell, with a search for lower electronic states, in our DFT code, 3 runs (576 atoms): 33 to 34 s each on one H100.", "HSE06 single point of the defect in the dipole's cell, with a search for lower electronic states, in our DFT code, 3 runs (577 atoms): 104 to 301 s each on one H100.", "HSE06 single point of the host alone in the dipole's cell, with a search for lower electronic states, in our DFT code (576 atoms): 57 s on one H200.", "r²SCAN relaxation of carriers that the clean core traps, in the dipole's cell, with a search for lower electronic states, in our DFT code, 4 runs (576 atoms): 450 to 2,179 s each on 32 vCPUs (AMD EPYC, Intel Xeon).", "dielectric-dependent r²SCAN hybrid single point of the defect in the dipole's cell, with a search for lower electronic states, in our DFT code (577 atoms): 140 s on one H100.", "dielectric-dependent r²SCAN hybrid single point of the host alone in the dipole's cell, with a search for lower electronic states, in our DFT code (576 atoms): 71 s on one H200.", "r²SCAN relaxation of the host alone in the perfect supercell, with a search for lower electronic states, in our DFT code (576 atoms): 513 s on 32 vCPUs (AMD EPYC).", "r²SCAN relaxation of the defect in the perfect supercell, with a search for lower electronic states, in our DFT code, 9 runs (577 atoms): 44 to 110 s each on one H100.", "HSE06 single point of the defect in the perfect supercell, with a search for lower electronic states, in our DFT code, 3 runs (577 atoms): 77 to 119 s each on one H100.", "HSE06 single point of the host alone in the perfect supercell, with a search for lower electronic states, in our DFT code (576 atoms): 57 s on one H200.", "dielectric-dependent r²SCAN hybrid single point of the defect in the perfect supercell, with a search for lower electronic states, in our DFT code (577 atoms): 201 s on one H100.", "dielectric-dependent r²SCAN hybrid single point of the host alone in the perfect supercell, with a search for lower electronic states, in our DFT code (576 atoms): 70 s on one H200."]}